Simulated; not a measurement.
{"formula": "Y2RhCuGa4", "space_group": "Amm2", "property": "relaxed structure and formation energy", "method": {"name": "r²SCAN", "program": "dft", "known_error": "On alloys and other crystals with few anions or none in our tests, it missed measured formation enthalpies by 0.05 eV per atom and volumes by 1.5% on average. Its competing phases and elements may have used any of our builds. Put on one zero, their energies agreed within 0.13 meV per atom in nine of ten, but about one magnetic run in fifty ended in another state."}, "notes": ["A learned potential took the relaxation's first steps, and DFT finished it. No distortion of lower symmetry was looked for, except any that an order of spins or orbitals brings, so the crystal may be unstable against one.", "The hull is built from a list of measured and predicted phases of these elements, in the same method. Most of those were relaxed by a learned potential and then loosely by DFT, which in a few left the potential's cell as it was.", "In our tests the cohesive energies of 22 transition metals missed by 0.4 eV per atom on average, and a compound carries its elements' errors in proportion.", "The states at the Fermi level are averaged over about 0.1 eV.", "A label such as Y1 counts that element's sites, in the structure's order.", "The formation energy is relative to hcp Y (ferromagnetic in r²SCAN, unlike the real metal; the moments lower that metal by about 40 meV per Y atom), fcc Rh, fcc Cu and α-Ga.", "Our list of phases has no other structure of this formula, so none was compared."], "values": {"formation_energy_eV_per_atom": -0.727, "energy_above_hull_meV_per_atom": 9, "cohesive_energy_eV_per_atom": 4.34, "band_gap_eV": 0.0, "states_at_fermi_level_per_eV_per_atom": 0.38, "unenhanced_sommerfeld_coefficient_mJ_per_K2_per_mol_of_atoms": 0.89, "density_g_per_cm3": 7.26, "volume_Å3_per_atom": 17.82, "magnetic_order": "none", "dimensions_of_bonding": 3, "is_polar": true, "nearest_neighbours_Å": {"Ga–Ga": 2.55, "Cu–Ga": 2.56, "Rh–Ga": 2.59, "Y–Rh": 2.88, "Y–Cu": 2.91}, "neighbours": {"Y1": "3 Rh (1 at 2.88 and 2 at 3.04 Å), 10 Ga (4 at 3.00, 2 at 3.17 and 4 at 3.31 Å), 2 Cu at 3.57 Å and 2 Y at 3.70 Å", "Y2": "3 Cu (1 at 2.91 and 2 at 3.02 Å), 10 Ga (4 at 2.98, 2 at 3.15 and 4 at 3.30 Å), 2 Rh at 3.56 Å and 2 Y at 3.70 Å", "Rh": "6 Ga (4 at 2.59 and 2 at 2.61 Å) and 3 Y (1 at 2.88 and 2 at 3.04 Å)", "Cu": "6 Ga (2 at 2.56 and 4 at 2.58 Å) and 3 Y (1 at 2.91 and 2 at 3.02 Å)", "Ga1": "1 Cu at 2.56 Å, 2 Rh at 2.59 Å, 2 Ga at 2.63 and 2.83 Å and 5 Y (2 at 2.98, 1 at 3.17 and 2 at 3.31 Å) [2 more Ga at 3.23 Å]", "Ga2": "2 Ga at 2.55 and 2.83 Å, 2 Cu at 2.58 Å, 1 Rh at 2.61 Å and 5 Y (2 at 3.00, 1 at 3.15 and 2 at 3.30 Å) [2 more Ga at 3.23 Å]"}, "lowest_mixture_of_other_formulas": [{"formula": "YCuGa2", "space_group": "Cmcm", "share_of_atoms": 0.312, "formation_energy_eV_per_atom": -0.596, "structure_is_by_analogy": true}, {"formula": "Y2Rh3Ga5", "space_group": "Ibam", "share_of_atoms": 0.312, "formation_energy_eV_per_atom": -0.876, "structure_is_from": "OQMD"}, {"formula": "Y3RhGa5", "space_group": "P-62m", "share_of_atoms": 0.281, "formation_energy_eV_per_atom": -0.841, "structure_is_by_analogy": true}, {"formula": "YCu3Ga2", "space_group": "Cmmm", "share_of_atoms": 0.094, "formation_energy_eV_per_atom": -0.417, "structure_is_by_analogy": true}], "energy_above_that_mixture_meV_per_atom": 9}, "structure": {"cell": {"a": 6.649, "b": 4.241, "c": 10.113}, "sites": [["Y", "2a", 0, 0, 0], ["Y", "2b", 0.5, 0, 0.1599], ["Rh", "2a", 0, 0, 0.2853], ["Cu", "2b", 0.5, 0, 0.872], ["Ga", "4c", 0.1974, 0, 0.7149], ["Ga", "4c", 0.3081, 0, 0.4445]], "relaxed_in": "r²SCAN", "before_relaxation": {"source": "a calculated one from the Open Quantum Materials Database", "space_group": "Amm2", "cell": {"a": 6.729, "b": 4.245, "c": 10.174}, "sites": [["Y", "2a", 0, 0, 0], ["Y", "2b", 0.5, 0, 0.155], ["Rh", "2a", 0, 0, 0.2844], ["Cu", "2b", 0.5, 0, 0.8683], ["Ga", "4c", 0.1987, 0, 0.7137], ["Ga", "4c", 0.307, 0, 0.4414]]}}, "notes_on_the_results": {"notes": ["The relaxed crystal is itself among the listed phases, one from OQMD.", "No lower state came from starting with parallel or opposed spins."]}, "run_times": {"relaxation_and_ground_state": ["The learned potential PET-MAD, first guess at the structure, which DFT may not use (8 atoms): 12 s on 4 vCPUs (AMD EPYC).", "r²SCAN single point, 8 runs (8 atoms): from 9 s (72 k-points, spin-polarised) to 32 s (240 k-points, spin-polarised, light settings) on 4 vCPUs (AMD EPYC), summing to 2.6 min.", "r²SCAN single point, 4 runs (16 atoms, spin-polarised, light settings): from 19 s to 24 s (both of those: 120 k-points) on 16 vCPUs (AMD EPYC), summing to 88 s.", "r²SCAN relaxation, 2 runs (8 atoms, 6 steps): 13 s (300 k-points) and 20 s (600 k-points) on 16 vCPUs (AMD EPYC).", "r²SCAN single point with band energies (8 atoms, 288 k-points, bands at 261 k-points): 18 s on 16 vCPUs (AMD EPYC).", "Together these used 48 vCPU-minutes."]}}